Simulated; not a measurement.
{"formula": "ZrNi12Al3", "space_group": "P4/mmm", "property": "magnetic ground state among collinear orders", "method": {"name": "r²SCAN", "program": "dft", "known_error": "On metals of V to Ni other than oxides and halides in our tests, it told rightly whether a magnet has a net moment or is an antiferromagnet in 82 of 96, made strong magnets' net moments 14% too large on average, and gave moments to 13 of 22 that have no magnetic order. Its competing phases and elements may have used any of our builds. Put on one zero, their energies agreed within 0.13 meV per atom in nine of ten, but about one magnetic run in fifty ended in another state."}, "notes": ["The moments are spins alone, and a site's is that within a sphere whose radius is about 0.4 of its atom's shortest bond.", "A label such as Ni2 counts that element's sites, in the structure's order.", "Moments that are too large can reverse the polarisation's sign, as they do in iron.", "In our tests r²SCAN made most magnetic metals' net moments too large, a few by over half. A weak moment can be several times too large, and even a large one may not be real."], "caution": "Some of these results are doubtful; see the notes after them.", "values": {"magnetic_order": "ferromagnetic", "kind_of_order_is_decided_in_this_method": false, "net_moment_μB_per_formula_unit": 2.4, "magnetisation_T": 0.15, "site_moments_μB": {"Zr": -0.04, "Ni2": 0.37, "Ni3": 0.33, "Ni4": 0.16, "Ni5": 0.34, "Al1": -0.03}, "spin_polarisation_at_fermi_level_percent": -71, "list_of_orders": [{"order": "parallel spins", "energy_meV_per_magnetic_atom": 0}, {"order": "spins opposed in all of the Ni3–Ni3 pairs at 7.24 Å (0.3 μB on only 7/11 of the Ni)", "energy_meV_per_magnetic_atom": 0.8}, {"order": "no moments", "energy_meV_per_magnetic_atom": 25}]}, "structure": {"cell": {"a": 3.599, "c": 14.107}, "sites": [["Zr", "1a", 0, 0, 0], ["Ni", "1c", 0.5, 0.5, 0], ["Ni", "1d", 0.5, 0.5, 0.5], ["Ni", "2h", 0.5, 0.5, 0.2565], ["Ni", "4i", 0, 0.5, 0.1359], ["Ni", "4i", 0, 0.5, 0.3779], ["Al", "1b", 0, 0, 0.5], ["Al", "2g", 0, 0, 0.2573]], "relaxed_in": "r²SCAN", "starting_structure": "a calculated one, made by putting other elements into a structure from the Materials Project or the Crystallography Open Database and relaxing it with the learned potential PET-OMat"}, "ground_state": {"method": "r²SCAN", "program": "dft", "energy_above_hull_meV_per_atom": 10}, "notes_on_the_results": {"notes": ["By their coarse meshes of k-points, the list's energies can be several meV off.", "The polarisation is averaged over about 0.1 eV, and is negative since it favours the minority spin.", "The magnetic order is undecided, since the lowest states are too close to rank with confidence. One of them has opposed spins and no net moment, and the values are for another. DFT often gives a metal weak moments that the real one lacks, so this one's may not be real.", "This is the lowest state found from ten collinear starts. The list's distances and energies, per magnetic atom, are from rougher runs with fewer k-points, on the structure relaxed from parallel spins. With the full k-points, and relaxed only where that promised a gain, the best other state lies 0.8 meV per magnetic atom higher. The atoms that count as magnetic here are 7/12 of the Ni."]}}